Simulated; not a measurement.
{"property": "segregation of a dopant, solute or vacancy to a planar fault", "host": "Ru", "host_structure": "fcc", "fault": "coherent twin boundary on (1 1 1)", "guest": "Ta on a site of Ru", "series": ["Guests on sites of Ru at the coherent twin boundary on (1 1 1) in fcc Ru"], "definition": "A segregation energy is that of the cell with the guest at a site, less that with it at the reference, 8.7 Å from the fault's middle. A negative one means that the fault binds the guest.", "method": "r²SCAN, with plane waves and PAW, in a fixed periodic cell of 192 sites, in which the faults lie 17 Å apart and the guest 9.3 Å from its images. The learned potential PET-MAD, which knows no charge, relaxed 15 starts, with the guest or its neighbours pushed off each site. r²SCAN relaxed every atom, from each ideal site, keeping each start's symmetry. The plane waves faded out smoothly about a cutoff of 450 eV, with Gaussian smearing of 0.2 eV, and energies are taken to zero width. It was relaxed on 4×4×1 k-points, and its energy is on 7×7×2. The DFT code's search for lower electronic states ran on each final structure, on the coarser mesh, and included magnetic ones. PBEsol and RPBE repeated the main sites as single points on r²SCAN's structures, at 360 and 360 eV. The structures were scaled by 0.996 for PBEsol and 1.012 for RPBE, which brings the pure host to that functional's own volume. There is no spin–orbit coupling, and no vibration or temperature. Neighbours are listed out to 3.27 Å, or to 1.22 times the nearest one's distance if that is more.", "known_errors": "No segregation energy has been checked directly. The changes that they imply in an intrinsic fault's energy missed their check against four measured alloys of Cu and Ag, with 5 to 10% of solute: all fell, as measured, but the median error was 75% (8 mJ/m²), and the three of Cu fell too far. Wider or longer cells, or denser k-meshes, moved the energies of ten substitutional solutes in nonmagnetic elemental metals by 0.005 eV (5%) on average, and at most by 0.02. Larger cells weren't tried in compounds. A search with three times the starts and no symmetry changed one of 13 cases drawn at random, none of them an interstitial, by over 0.01 eV. That was Ni in TiN, by 0.06, which can leave its site in several directions. A metal's expansion is an estimate, corrected by the finer mesh's stress and a guessed stiffness, and can differ by 0.05 Å from its relaxed structure's.", "segregation_energy_on_the_site_nearest_the_fault's_middle_eV": {"r2SCAN": 0.085, "PBEsol": 0.086, "RPBE": 0.079}, "agreement": "The methods agree on the sign. They span 0.007, or 8% of their mean size.", "lowest_site_near_the_fault": {"height_ang": -4.36, "segregation_energy_eV": {"r2SCAN": -0.058, "PBEsol": -0.057, "RPBE": -0.051}}, "sites": [{"height_ang": 0.0, "segregation_energy_eV": {"r2SCAN": 0.085, "PBEsol": 0.086, "RPBE": 0.079}, "r2SCAN": {"without_the_guest": {"stacking": "hexagonal", "neighbours_ang": "6 Ru at 2.638, 6 Ru at 2.677", "bader_charge_e": 0.01}, "neighbours_ang": "12 Ru at 2.696", "move_off_the_site_ang": 0.0, "bader_charge_e": 1.41, "segregation_on_the_coarser_mesh_eV": 0.086}}, {"height_ang": -2.14, "segregation_energy_eV": {"r2SCAN": -0.008, "PBEsol": -0.008, "RPBE": -0.003}, "r2SCAN": {"without_the_guest": {"stacking": "cubic", "neighbours_ang": "3 Ru at 2.638, 6 Ru at 2.677, 3 Ru at 2.709", "bader_charge_e": 0.0}, "neighbours_ang": "3 Ru at 2.686, 6 Ru at 2.720, 3 Ru at 2.732", "move_off_the_site_ang": 0.03, "bader_charge_e": 1.39, "segregation_on_the_coarser_mesh_eV": -0.003}}, {"height_ang": -4.36, "segregation_energy_eV": {"r2SCAN": -0.058, "PBEsol": -0.057, "RPBE": -0.051}, "r2SCAN": {"without_the_guest": {"stacking": "cubic", "neighbours_ang": "3 Ru at 2.661, 6 Ru at 2.677, 3 Ru at 2.709", "bader_charge_e": -0.01}, "neighbours_ang": "9 Ru at 2.712, 3 Ru at 2.757", "move_off_the_site_ang": 0.0, "bader_charge_e": 1.39, "segregation_on_the_coarser_mesh_eV": -0.067}}, {"height_ang": -6.53, "segregation_energy_eV": {"r2SCAN": -0.01}, "r2SCAN": {"without_the_guest": {"stacking": "cubic", "neighbours_ang": "3 Ru at 2.661, 6 Ru at 2.677, 3 Ru at 2.682", "bader_charge_e": 0.01}, "neighbours_ang": "9 Ru at 2.713, 3 Ru at 2.729", "move_off_the_site_ang": 0.0, "bader_charge_e": 1.4, "segregation_on_the_coarser_mesh_eV": -0.013}}, {"height_ang": -8.72, "role": "the reference", "stands_at_eV": 0.0, "r2SCAN": {"without_the_guest": {"stacking": "cubic", "neighbours_ang": "6 Ru at 2.677, 6 Ru at 2.682", "bader_charge_e": 0.0}, "neighbours_ang": "6 Ru at 2.714, 6 Ru at 2.728", "move_off_the_site_ang": 0.0, "bader_charge_e": 1.39}}], "change_in_the_fault's_energy_for_each_percent_of_those_sites_mJ_per_m2": {"about": "It's an estimate for dilute guests spread at random, with no segregation. One part sums the energies on the 5 atomic planes of Ru nearest the fault, and is uncertain by about 1.3, from the reference alone. The other is from the fault's own stress, as each per cent changes the lattice by +0.106%, taken as alike along all axes.", "r2SCAN": -5.3, "its_parts": {"from_the_sites": -1.2, "from_the_lattice": -4.1}}, "relaxation_volume_at_the_reference_from_the_cell's_pressure_r2SCAN_ang3": 4.3, "clean_fault_r2SCAN": {"energy_mJ_per_m2": -252, "expansion_along_the_normal_ang": -0.04, "volume_for_each_site_ang3": 13.53}, "perfect_crystal_r2SCAN": {"space_group": "Fm-3m (225)", "unstrained_cell_to_which_the_indices_refer": {"a_ang": 3.786, "b_ang": 3.786, "c_ang": 3.786, "alpha": 90.0, "beta": 90.0, "gamma": 90.0}, "bulk_modulus_at_fixed_shape_and_sites_GPa": 332}, "structures_r2SCAN": {"about": "The atoms are those nearest the guest, in Å from it, with z along the fault's normal.", "cell_ang": [[8.031, -4.636, 0.0], [0.0, 9.273, 0.0], [0.0, 0.0, 34.883]], "at_a_height_of_0.0_ang": ["Ta 0.000 0.000 0.000", "Ru 1.341 2.338 0.000", "Ru 2.695 -0.007 0.000", "Ru -1.354 -2.330 0.000", "Ru 1.354 -2.330 0.000", "Ru -2.695 -0.007 0.000", "Ru -1.341 2.338 0.000", "Ru -1.369 0.790 -2.186", "Ru -1.369 0.790 2.186", "Ru 0.000 -1.581 -2.186", "Ru 0.000 -1.581 2.186", "Ru 1.369 0.790 -2.186", "Ru 1.369 0.790 2.186", "Ru -2.668 -1.540 -2.137", "Ru -2.668 -1.540 2.137", "Ru 2.668 -1.540 -2.137", "Ru 2.668 -1.540 2.137", "Ru 0.000 3.080 -2.137", "Ru 0.000 3.080 2.137", "Ru -2.683 3.088 -2.140", "Ru -2.683 3.088 2.140", "Ru 1.333 -3.868 -2.140", "Ru 1.333 -3.868 2.140", "Ru -1.333 -0.770 -4.371", "Ru -1.333 -0.770 4.371", "Ru 0.000 1.539 -4.371", "Ru 0.000 1.539 4.371", "Ru 1.333 -0.770 -4.371", "Ru 1.333 -0.770 4.371", "Ru 4.015 2.318 0.000"], "at_the_reference": ["Ta 0.000 0.000 0.000", "Ru 1.357 2.351 0.000", "Ru 2.714 0.000 0.000", "Ru -1.357 -2.351 0.000", "Ru 1.357 -2.351 0.000", "Ru -2.714 0.000 0.000", "Ru -1.357 2.351 0.000", "Ru 1.359 0.785 -2.232", "Ru -1.359 -0.785 2.232", "Ru 1.359 -0.785 2.232", "Ru 0.000 -1.569 -2.232", "Ru 0.000 1.569 2.232", "Ru -1.359 0.785 -2.232", "Ru 2.665 1.538 2.185", "Ru -2.665 -1.538 -2.185", "Ru 0.000 -3.077 2.185", "Ru 2.665 -1.538 -2.185", "Ru -2.665 1.538 2.185", "Ru 0.000 3.077 -2.185", "Ru 1.334 0.770 4.370", "Ru -1.334 -0.770 -4.370", "Ru 0.000 -1.541 4.370", "Ru 1.334 -0.770 -4.370", "Ru -1.334 0.770 4.370", "Ru 0.000 1.541 -4.370", "Ru 4.015 2.318 0.000", "Ru 0.000 4.636 0.000", "Ru 4.015 -2.318 0.000", "Ru -4.010 -0.778 2.198", "Ru 2.679 3.084 -2.198"]}, "run_times": ["r²SCAN relaxation of the perfect crystal, in the DFT code (1 atoms): 14 s on 8 vCPUs (AMD EPYC).", "r²SCAN relaxation of a fault, with single points of it and of the perfect crystal, in the DFT code (16 atoms): 452 s on 16 vCPUs (AMD EPYC).", "a search of a guest's sites and forms on the learned potential PET-MAD (192 atoms): 82 s on 16 vCPUs (AMD EPYC).", "r²SCAN runs of the wide cell without a guest, in the DFT code, 2 runs (192 atoms): 284 to 582 s each on 16 vCPUs (AMD EPYC, Intel Xeon).", "r²SCAN relaxation and single point of a guest at one site, in the DFT code, 5 runs (192 atoms): 1,996 to 4,903 s each on 32 vCPUs (AMD EPYC 9755, Intel Xeon).", "PBEsol search for the perfect crystal's volume, in the DFT code (1 atoms): 8 s on 8 vCPUs (AMD EPYC).", "PBEsol single points on r²SCAN's structures, in the DFT code, 4 runs (192 atoms): 893 to 3,742 s each on 16 vCPUs (AMD EPYC 9755, Intel Xeon 6975P-C).", "RPBE search for the perfect crystal's volume, in the DFT code (1 atoms): 7 s on 8 vCPUs (AMD EPYC).", "RPBE single points on r²SCAN's structures, in the DFT code, 4 runs (192 atoms): 994 to 3,504 s each on 16 vCPUs (AMD EPYC 9755, Intel Xeon 6975P-C)."]}